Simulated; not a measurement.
{"formula": "In8As7P", "space_group": "F-43m", "property": "phonon-limited carrier mobility", "of": {"carriers": "holes"}, "method": {"name": "An attempt at the Boltzmann equation with all phonons and electron–phonon matrix elements in PBEsol at the structure given", "program": "ABINIT 10.8.3"}, "caution": "Some of these results are doubtful; see the notes after them.", "values": {"drift_mobility_300K_cm2_per_V_s": null}, "structure": {"cell": {"a": 12.114}, "sites": [["In", "16e", 0.1251, 0.1251, 0.1251], ["In", "16e", 0.6228, 0.6228, 0.6228], ["As", "4a", 0, 0, 0], ["As", "24g", 0.5004, 0.25, 0.25], ["P", "4b", 0.5, 0.5, 0.5]], "relaxed_in": "r²SCAN+rVV10", "starting_structure": "an ordered model of a disordered alloy, made by putting other elements into a structure from the Materials Project or the Crystallography Open Database and relaxing it with the learned potential PET-OMat"}, "ground_state": {"method": "r²SCAN+rVV10", "program": "our DFT code", "energy_above_hull_meV_per_atom": 2, "magnetic_order": "none"}, "notes_on_the_results": {"notes": ["No value is given, since we calculate the scattering in PBEsol, in which this crystal's valence and conduction bands overlap or lie under 0.1 eV apart, or else meet once spin–orbit coupling is added.", "The remaining notes are on the crystal's structure and ground state.", "In r²SCAN+rVV10, a gap as narrow as this crystal's is often half the real one, or less."], "on_the_method": {"known_error": "It leaves out defects, dopants, polarons and two-phonon scattering, and our tests, in which ten mobilities came out 0.7 to 3.2 times those measured, had no run that failed a check, as this one did."}}, "run_times": {"this_property": ["ABINIT, PBEsol search for band valleys with its ground state (16 atoms): 7.5 min on 32 vCPUs (Intel Xeon)."]}}